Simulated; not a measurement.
{"formula": "Cs4CaNi3F12", "space_group": "R-3m", "property": "band gap and magnetic moments under pressure", "method": {"name": "r²SCAN+U (U = 2.4 eV on Ni), from cells of slightly less and more volume with the shape and atoms relaxed, at 0 K", "program": "dft", "known_error": "In our tests of r²SCAN on nine mostly stiff crystals without moments, the gap's dE/d ln V was on average 1.0 eV from the measured one and its dE/dP 7 meV per GPa, though a soft crystal's error per GPa can be many times that, and those tests say nothing of a magnet's slopes."}, "notes": ["The remaining notes are on the crystal's structure and ground state.", "In our tests on five chlorides and bromides, the gap in r²SCAN with a U was up to 1.5 eV too narrow. We have tested no fluoride, whose gap may be several eV too narrow.", "r²SCAN+U can choose the wrong magnetic order, or give one to a crystal that really has none."], "caution": "The crystal's structure or ground state is in some doubt; see the notes after the results.", "values": {"gap_slope_with_pressure_meV_per_GPa": 23.8, "gap_slope_with_log_volume_eV": -1.23, "least_direct_gap_slope_with_log_volume_eV": -1.29, "log_moment_slope_with_log_volume": -0.01, "hydrostatic_bulk_modulus_GPa": 51.6}, "structure": {"cell": {"a": 6.222, "c": 30.075}, "sites": [["Cs", "6c", 0, 0, 0.1307], ["Cs", "6c", 0, 0, 0.285], ["Ca", "3a", 0, 0, 0], ["Ni", "3b", 0, 0, 0.5], ["Ni", "6c", 0, 0, 0.4102], ["F", "18h", 0.1414, 0.8586, 0.4564], ["F", "18h", 0.1583, 0.8417, 0.6248]], "relaxed_in": "r²SCAN+U (U = 2.4 eV on Ni)", "starting_structure": "a calculated one from the Materials Cloud three-dimensional crystals database, as copied in the data set Massive Atomic Diversity"}, "ground_state": {"method": "r²SCAN+U", "program": "dft", "energy_above_hull_meV_per_atom": 0, "band_gap_eV": 5.21, "magnetic_order": "ferromagnetic", "kind_of_order_is_decided_in_this_method": false}, "notes_on_the_results": {"notes": ["With 2% less and more volume (steps of 0.02 in ln V), and the shape and atoms relaxed, in the same magnetic order, the pressure changes by +1.08 and −0.98 GPa, which is a bulk modulus of 51.6 GPa. Each 1% of volume changes a by 0.37% and c by 0.25%.", "The r²SCAN+U gap changes by +24 meV when squeezed and by −25 meV when stretched, so dE/d ln V is −1.23 eV and dE/dP is 23.8 meV per GPa.", "The least direct gap changes by +25 meV when squeezed and by −26 meV when stretched, so its dE/d ln V is −1.29 eV and its dE/dP is 24.9 meV per GPa.", "The integral of the spin density's size, which is 0.31 μB per atom, changes by +0.02% when squeezed and by −0.02% when stretched, so d ln m/d ln V is −0.01. The net moment doesn't change.", "The remaining notes are on the crystal's structure and ground state.", "The magnetic order is undecided, since the lowest states are too close to rank with confidence."]}, "run_times": {"this_property": ["r²SCAN+U relaxation in a fixed cell, 5 runs (20 atoms, 108 k-points, spin-polarised): from 13 s (2 steps) to 24 s (4 steps) on 16 vCPUs (AMD EPYC), summing to 96 s.", "r²SCAN+U single point with band energies, 3 runs (20 atoms, 108 k-points, bands at 21 k-points, spin-polarised): 16 to 22 s each on 16 vCPUs (AMD EPYC), summing to 54 s.", "Together these used 40 vCPU-minutes."]}}